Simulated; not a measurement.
{"formula": "TaNbS4", "space_group": "P-6m2", "property": "relaxed structure and formation energy", "method": {"name": "r²SCAN+rVV10", "program": "dft", "known_error": "On layered crystals in our tests, it missed measured formation enthalpies by 0.08 eV per atom and volumes by 1.9% on average. Its competing phases and elements may have used any of our builds. Put on one zero, their energies agreed within 0.13 meV per atom in nine of ten, but about one magnetic run in fifty ended in another state."}, "notes": ["A learned potential took the relaxation's first steps, and DFT finished it. No distortion of lower symmetry was looked for, except any that an order of spins or orbitals brings, so the crystal may be unstable against one.", "The values with spin–orbit coupling rest on a further run, with no atom moved and the spins started along c. All the others leave it out.", "The hull is built from a list of measured and predicted phases of these elements, in the same method. Most of those were relaxed by a learned potential and then loosely by DFT, which in a few left the potential's cell as it was.", "In our tests the cohesive energies of 22 transition metals missed by 0.4 eV per atom on average, and a compound carries its elements' errors in proportion.", "The states at the Fermi level are averaged over about 0.1 eV.", "A label such as S1 counts that element's sites, in the structure's order.", "Through its 6 S, Ta shares edges with 6 Ta. Through its 6 S, Nb shares edges with 6 Nb.", "The formation energy is relative to bcc Ta, bcc Nb and orthorhombic S₈.", "r²SCAN+rVV10 can give a metal moments that are too large, or that the real one lacks, and can choose the wrong order."], "caution": "Some of these results are doubtful; see the notes after them.", "structure": {"cell": {"a": 3.335, "c": 12.322}, "sites": [["Ta", "1a", 0, 0, 0], ["Nb", "1d", "1/3", "2/3", 0.5], ["S", "2g", 0, 0, 0.3733], ["S", "2h", "1/3", "2/3", 0.126]], "relaxed_in": "r²SCAN+rVV10", "before_relaxation": {"source": "a calculated one from the Open Quantum Materials Database", "space_group": "P-6m2", "cell": {"a": 3.342, "c": 12.644}, "sites": [["Ta", "1a", 0, 0, 0], ["Nb", "1d", "1/3", "2/3", 0.5], ["S", "2g", 0, 0, 0.3758], ["S", "2h", "1/3", "2/3", 0.1235]]}}, "values": {"formation_energy_eV_per_atom": -1.215, "energy_above_hull_meV_per_atom": 7, "cohesive_energy_eV_per_atom": 5.78, "band_gap_eV": 0.0, "states_at_fermi_level_per_eV_per_atom": 0.42, "unenhanced_sommerfeld_coefficient_mJ_per_K2_per_mol_of_atoms": 1.0, "density_g_per_cm3": 5.62, "volume_Å3_per_atom": 19.79, "magnetic_order": "ferromagnetic", "kind_of_order_is_decided_in_this_method": false, "net_moment_μB_per_formula_unit": 1.53, "formation_energy_with_spin_orbit_eV_per_atom": -1.212, "band_gap_with_spin_orbit_eV": 0.0, "states_at_fermi_level_with_spin_orbit_per_eV_per_atom": 0.45, "dimensions_of_bonding": 2, "is_polar": false, "nearest_neighbours_Å": {"Ta–S": 2.47, "Nb–S": 2.48}, "neighbours": {"Ta": "6 S at 2.47 Å and 6 Ta at 3.34 Å [TaS₆ trigonal prism]", "Nb": "6 S at 2.48 Å and 6 Nb at 3.34 Å [NbS₆ trigonal prism]", "S1": "3 Nb at 2.48 Å", "S2": "3 Ta at 2.47 Å"}, "lowest_mixture_of_other_formulas": [{"formula": "NbS2", "space_group": "P6_3/mmc", "share_of_atoms": 0.5, "formation_energy_eV_per_atom": -1.225, "structure_is_from": "the Materials Project"}, {"formula": "TaS2", "space_group": "P6_3/mmc", "share_of_atoms": 0.5, "formation_energy_eV_per_atom": -1.209, "structure_is_from": "the Materials Project"}], "energy_above_that_mixture_meV_per_atom": 2}, "notes_on_the_results": {"notes": ["The strongest bonds, judged by their lengths, form layers, and the shortest contact between those is S–S at 3.60 Å.", "The crystal lies 7 meV per atom above another structure of this formula, one from our own calculations in space group Pm. That structure has a formation energy of −1.222 eV per atom and 19.7 Å³ per atom, and is listed with 6 atoms in its primitive cell. On its own mesh of k-points, that structure's gap is 0.2 eV in r²SCAN+rVV10 (a full calculation may find another magnetic order, and a gap that differs by about 1 eV).", "The magnetic order is undecided, since the lowest states are too close to rank with confidence."]}, "run_times": {"relaxation_and_ground_state": ["The learned potential PET-MAD, first guess at the structure, which DFT may not use (6 atoms): 15 s on 4 vCPUs (Intel Xeon).", "r²SCAN+rVV10 single point, 4 runs (6 atoms): from 8 s (98 k-points, spin-polarised) to 40 s (576 k-points, spin-polarised, light settings) on 4 vCPUs (AMD EPYC), summing to 77 s.", "r²SCAN+rVV10 single point, 7 runs (spin-polarised, light settings): from 11 s (12 atoms, 288 k-points) to 65 s (24 atoms, 144 k-points) on 16 vCPUs, summing to 3.7 min.", "r²SCAN+rVV10 relaxation, 4 runs (spin-polarised): from 16 s (6 atoms, 900 k-points, 6 steps) to 27 s (6 atoms, 363 k-points, 7 steps) on 16 vCPUs, summing to 79 s.", "r²SCAN+rVV10 single point with band energies, 2 runs (6 atoms, 900 k-points, spin-polarised): 11 s (bands at 36 k-points) and 13 s (bands at 184 k-points) on 16 vCPUs (AMD EPYC).", "r²SCAN+rVV10 single point with band energies (6 atoms, 900 k-points, bands at 10 k-points, spin-polarised): 30 s on 4 vCPUs (AMD EPYC).", "r²SCAN+rVV10 single point with density of states (6 atoms, 243 k-points, 1,944-point k-mesh for the density of states, spin-polarised): 10 s on 16 vCPUs (AMD EPYC).", "r²SCAN+rVV10+SOC single point with density of states (6 atoms, 243 k-points, 1,944-point k-mesh for the density of states): 28 s on 16 vCPUs (AMD EPYC).", "Together these used 1.7 vCPU-hours."]}}